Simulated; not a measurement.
{"formula": "Cs3Al2Sb3", "space_group": "P2_1/m", "property": "point defect", "of": {"defect": "Te on Sb's site", "site": ["Sb", "2e", 0.6812, 0.25, 0.2682]}, "method": {"name": "r²SCAN+rVV10 supercell at one k-point, searched from several starting structures in PBEsol, corrected for its size, and set against HSE06's band edges", "program": "VASP 6.6.1, with our DFT code for the band edges and the permittivity, and pydefect 0.10.1 for the correction"}, "notes": ["Only the nearest neighbours are listed, so longer bonds may be left out.", "The remaining notes are on the crystal's structure and ground state.", "Without spin–orbit coupling, a narrow gap in r²SCAN+rVV10 of a compound of Sb, Te, Hg or Tl can be too wide as well as too narrow."], "caution": "Some of these results are doubtful; see the notes after them.", "structure": {"cell": {"a": 8.562, "b": 6.374, "c": 11.609, "beta": 109.52}, "sites": [["Cs", "2e", 0.0352, 0.25, 0.1455], ["Cs", "2e", 0.3499, 0.25, 0.9416], ["Cs", "2e", 0.9632, 0.25, 0.5973], ["Al", "4f", 0.4886, 0.4992, 0.3476], ["Sb", "2e", 0.3171, 0.25, 0.4629], ["Sb", "2e", 0.6812, 0.25, 0.2682], ["Sb", "2e", 0.718, 0.25, 0.8219]], "relaxed_in": "r²SCAN+rVV10", "starting_structure": "a guess, made by putting other elements into another crystal's structure, and relaxing or resizing it with learned potentials"}, "values": {"host_band_gap_eV": 1.26, "stable_charges": [1, 0], "further_charges_may_be_stable": true, "transition_levels": [{"charges": "+1/0", "above_valence_band_eV": 1.21, "below_conduction_band_eV": 0.05, "kind": "shallow donor"}], "formation_energy_with_fermi_level_at_valence_band_top_eV": {"+1": -0.4, "0": 0.81}, "formation_energy_with_fermi_level_in_mid_gap_eV": 0.23, "growth_for_these_energies": {"favours_the_defect": "most", "chemical_potentials_from_elements_at_0_K_eV": {"Te": -1.69, "Sb": -0.47}, "in_equilibrium_with": ["elemental Al", "solid Cs₃AlTe₃ from the Materials Project"]}}, "ground_state": {"method": "r²SCAN+rVV10", "program": "our DFT code", "energy_above_hull_meV_per_atom": 0, "magnetic_order": "none"}, "notes_on_the_results": {"notes": ["Charges from +1 to −1 were calculated, in a supercell of 48 atoms whose images lie 10.7 Å apart. There, at one mean-value k-point, away from Γ, VASP relaxed eleven defect structures with PBEsol, and then, with r²SCAN+rVV10, the best at each charge that the defect held. A relaxation stops, often at its first step in the second functional, once it is predicted to gain under 4 meV more in the first or 8 meV in the second, and that gain is counted. One that runs out of steps may have up to 50 meV left. The size correction (after Kumagai and Oba) uses a static permittivity of 9.7 to 15.3 by axis. Of three sites it is on the one that is lowest at a charge of +1, by 0.06 and 0.45 eV in PBEsol. Its other charges were started only there, and on another site its levels may differ.", "Aligned by the mean electrostatic potential, HSE06's valence-band top lies 0.21 eV below r²SCAN+rVV10's, and its conduction-band bottom 0.07 eV above r²SCAN+rVV10's, whose gap is 0.98 eV with the supercell's settings. These values leave out spin–orbit coupling, which narrows the ground state's gap by 0.02 eV. Unless it is said below, a deep level stays put while those edges move, so its depth changes by that edge's shift.", "The level (+1/0) is shallow: no deeper state of its electron was found by a search that began in PBEsol, and a hydrogen-like model with a calculated band mass of 0.53 free-electron masses binds it by roughly 0.049 eV.", "At a charge of +1, it has 2 Al at 2.73 Å and 1 Cs at 3.80 Å, where Sb had 2 Al at 2.67 Å and 1 Cs at 3.78 Å.", "At a charge of −1 the extra electrons spread widely from each of the search's usual starting structures that settled in PBEsol, whose conduction band lies too low. So three distorted starting structures were relaxed again at a k-point where that band lies 0.07 eV higher. None gave a settled structure with those electrons localised in the gap. A DX centre isn't ruled out.", "With the Fermi level at the valence-band top, the formation energy is 2.24 eV at a charge of −1. By these runs that charge is never stable, and in a larger cell the defect may not keep it.", "With the Fermi level less than 0.40 eV above the valence-band top its energy is below zero, so it would form until it had pushed the Fermi level back."], "on_the_method": {"known_error": "Twenty donors' levels were 0.15 eV from measured ones on average, but the seven deeper than 0.1 eV were 0.4 off and the worst 1.4; formation energies were 0.5 eV off for Schottky and Frenkel pairs, nearly all in halides, and a like calculation of neutral oxygen vacancies was 0.8 eV off."}}, "run_times": {"this_property": ["Our DFT code, r²SCAN single point (16 atoms, 18 k-points): 5 s on 4 vCPUs (AMD EPYC).", "Our DFT code, r²SCAN single point (16 atoms, 72 k-points): 6 s on 16 vCPUs (AMD EPYC).", "Our DFT code, r²SCAN single point with band energies, 2 runs (16 atoms, 18 k-points): 6 s (bands at 27 k-points) and 8 s (bands at 56 k-points) on 16 vCPUs (AMD EPYC).", "Our DFT code, r²SCAN single point with band energies (16 atoms, 36 k-points, bands at 4 k-points): 10 s on 4 vCPUs (AMD EPYC).", "Our DFT code, HSE06 single point with band energies (16 atoms, 24 k-points, bands at 4 k-points): 1.8 min on 32 vCPUs (AMD EPYC).", "Our DFT code, r²SCAN DFPT Γ-point phonons, permittivity and Born charges with their ground state (16 atoms, 36 k-points, further k-points of its own for the field's response): 71 s on 16 vCPUs (AMD EPYC).", "pydefect, finite-size charge corrections, 11 runs: 2 s each on 4 vCPUs (AMD EPYC), summing to 22 s.", "Its runs, timed or not, include those on the perfect crystal, and any on an element, but not those behind its hull of competing phases."]}}